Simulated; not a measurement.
{"title": "AsH₂C(CH₃)₃(g) + CH₃* → AsHC(CH₃)₃* + CH₄(g), at a surface In atom at the trench's edge on InAs(001)-β2(2×4)", "sort": "exchange with a surface group", "process": "epitaxy on InAs from the vapour, or its doping, pretreatment or contamination", "equation": "AsH₂C(CH₃)₃(g) + CH₃* → AsHC(CH₃)₃* + CH₄(g)", "surface": "InAs(001)-β2(2×4): two As dimers on top and one in a trench. It is clean but for the reacting site. The site is a threefold atom at the trench's edge and the dimer atom that it bears (In and As), of which the first bears CH₃ and the second H. The step takes place at the first of those two atoms. In the equation, * marks a group on the surface.", "molecules": ["tert-butylarsine"], "series": [{"series": "exchange with a surface group, as the crystal changes (reaction: AsH₂C(CH₃)₃(g) + CH₃* → AsHC(CH₃)₃* + CH₄(g); face: (001)-β2(2×4); cover of the other sites: none; site: a threefold atom at the trench's edge and the dimer atom that it bears; other atom's group: H)", "what_changes": "the crystal", "here": "InAs, at a surface In atom at the trench's edge"}, {"series": "exchange with a surface group, as the reaction changes (crystal: InAs; face: (001)-β2(2×4); cover of the other sites: none; other atom's group: H; at a surface In atom at the trench's edge)", "what_changes": "the reaction", "here": "AsH₂C(CH₃)₃(g) + CH₃* → AsHC(CH₃)₃* + CH₄(g)"}], "method": {"slab": "The slab has 7 atomic layers, and was built at the bulk's r²SCAN+rVV10 lattice constants. Its lowest two layers are held, as is the underside's ending of H on three dangling bonds in four. The top's reconstruction and cover were chosen, and weren't tested against others. For this record DFT relaxed all but the 56 held atoms of the slab's 129 (In₄₄As₅₆CH₂₈), in a periodic cell of 17.20 by 17.20 Å at 90° (2.96 nm²) that is 27.5 Å high.", "dft": "Plane-wave PAW DFT in our DFT code, with a cutoff of 510 eV (around which the plane waves fade out), the single k-point (0.25, 0.25), Gaussian smearing of 0.02 eV and a dipole correction. Each gas is one molecule in a box, at the same cutoff. Structures were converged on r²SCAN+rVV10's own forces, to 0.03 eV/Å unless a doubt says otherwise, by our optimiser, in which a learned potential only chooses the next point. Each energy is then a single point with a search for lower electronic states, magnetic ones included. The values in HSE06-D3(BJ), rev-vdW-DF2 and RPBE are such single points on r²SCAN+rVV10's structures, and not those methods' own minima or saddles. RPBE has no dispersion term, so can put a state that dispersion binds, as it does a large adsorbed molecule, far too high.", "search": "Paths were searched with the potential PET-MAD (PET-MAD-S 1.6, learned from r²SCAN without spin), with D3(BJ) added. From 1 choice of reacting atoms it relaxed 112 poses with the bonds half made, tried to climb from 16 of them to saddles, and drove the bonds from 10 other starts, and found 8 paths, repeats included. 2 of the lowest paths were then tried in DFT. The record gives one that runs downhill from the gas if there is one, and otherwise the lowest, preferring those without side reactions. Each saddle has a negative curvature in DFT, and was followed down on both sides. A lower path, or another reaction altogether, may exist. Any barrier between the gas and the path's start wasn't searched for in DFT.", "zero_point_terms": "They are harmonic, from the vibrations of 13 atoms at and around the reacting bonds, with all the others held. Each is for r²SCAN+rVV10's own states, and needn't suit a method whose value is between others. None is given for a value whose free molecule isn't wholly among those atoms.", "warnings": "The optimiser's points go through the program's interface for dynamics, which can warn of a trajectory's energy whenever the search jumps to an unrelated structure. A real change of electronic state at a given structure shows against its single point, and is then listed as a doubt."}, "known_errors": ["This sort of step hasn't been checked against measurements. Where 17 of our saddles' energies from the gas were set against experiments, mostly for small molecules on silicon and metals, r²SCAN+rVV10 was off by 0.38 eV on average (70% of their mean size), and too low in 16. On the same structures the error was 0.30 eV (55%) in rev-vdW-DF2, 0.28 eV (51%) in RPBE.", "In 94 random steps of this kind, a second search with two to four times the tries found a path more than 0.1 eV lower, or one with no barrier, in 6, where barriers averaged 1.0 eV. Six slower ones hadn't ended, and neither search can find a mechanism that wasn't among its routes.", "On our structures, mostly of non-metals, VASP's single points repeated 133 of r²SCAN+rVV10's barriers to 0.008 eV on average (1% of their mean size), and 159 reaction energies to 0.012 eV (1%). A finer k-mesh moved such values by under 0.01 eV on average (under 1%), and by 0.17 eV at most.", "Energies are electronic ones, extrapolated to no smearing, with no zero-point, thermal or entropy terms and no spin–orbit coupling. They hold for this slab and coverage, and the slab's size wasn't varied for this case."], "reacting_bonds": {"site_and_mechanism": "the molecule's H atom bonds to the surface group's C atom, and the rest of the molecule stays on the surface", "bonds_to_form": ["H144–C126"], "bonds_to_break": ["As130–H144", "In14–C126"], "pairs_that_the_search_drew_together": ["As130–In14"]}, "outcome": "One saddle was found on the path.", "values": [{"quantity": "barrier", "definition": "The energy of the saddle less that of the path's start.", "eV": {"r²SCAN+rVV10": 1.31, "HSE06-D3(BJ)": 1.41, "rev-vdW-DF2": 1.24, "RPBE": 1.22}, "agreement": "The slab's 3 methods with dispersion span 0.17 eV, or 13% of r²SCAN+rVV10's value.", "zero_point_term_to_add_eV": {"r²SCAN+rVV10": -0.08}}, {"quantity": "saddle's energy from the gas", "definition": "The energy of the saddle less that of the reactants apart. It's negative where the saddle lies below the gas's level.", "eV": {"r²SCAN+rVV10": 0.34, "HSE06-D3(BJ)": 0.18, "rev-vdW-DF2": 0.47, "RPBE": 1.23}, "agreement": "The slab's 3 methods with dispersion agree on the sign, and span 0.29 eV, or 85% of r²SCAN+rVV10's value. RPBE, without dispersion, has the same sign as r²SCAN+rVV10."}, {"quantity": "reverse barrier", "definition": "The energy of the saddle less that of the path's end.", "eV": {"r²SCAN+rVV10": 1.37, "HSE06-D3(BJ)": 1.39, "rev-vdW-DF2": 1.43, "RPBE": 1.37}, "agreement": "The slab's 3 methods with dispersion span 0.06 eV, or 4% of r²SCAN+rVV10's value.", "zero_point_term_to_add_eV": {"r²SCAN+rVV10": -0.13}}, {"quantity": "adsorption energy", "definition": "The energy of the path's start less that of the reactants apart. It's negative where the gas binds, before it reacts. Only places near the reacting sites were searched.", "eV": {"r²SCAN+rVV10": -0.97, "HSE06-D3(BJ)": -1.23, "rev-vdW-DF2": -0.77, "RPBE": 0.01}, "agreement": "The slab's 3 methods with dispersion agree on the sign, and span 0.46 eV, or 47% of r²SCAN+rVV10's value."}, {"quantity": "reaction energy", "definition": "The energy of the products apart less that of the reactants apart. It's negative where the step releases energy. The surface after was relaxed from this path's end, and may not be in its lowest form.", "eV": {"r²SCAN+rVV10": -0.76, "HSE06-D3(BJ)": -0.91, "rev-vdW-DF2": -0.76, "RPBE": -0.28}, "agreement": "The slab's 3 methods with dispersion agree on the sign, and span 0.15 eV, or 20% of r²SCAN+rVV10's value. RPBE, without dispersion, has the same sign as r²SCAN+rVV10."}, {"quantity": "reaction energy to the lowest product found", "definition": "The same equation's energy, to the lowest product of a separate search over sites and conformers, which a learned potential proposed and DFT relaxed. No path to that product was calculated. This case's series take this value. In it In11 is bonded to As2, As23 and As27; In14 is bonded to As130, As31, As27 and As4; As130 is bonded to H145, C131 and In14.", "eV": {"r²SCAN+rVV10": -1.33, "HSE06-D3(BJ)": -1.51, "rev-vdW-DF2": -1.28, "RPBE": -0.77}, "agreement": "The slab's 3 methods with dispersion agree on the sign, and span 0.23 eV, or 17% of r²SCAN+rVV10's value. RPBE, without dispersion, has the same sign as r²SCAN+rVV10."}, {"quantity": "reaction energy before anything leaves", "definition": "The energy of the path's end less that of the reactants apart.", "eV": {"r²SCAN+rVV10": -1.02, "HSE06-D3(BJ)": -1.21, "rev-vdW-DF2": -0.96, "RPBE": -0.15}, "agreement": "The slab's 3 methods with dispersion agree on the sign, and span 0.25 eV, or 25% of r²SCAN+rVV10's value. RPBE, without dispersion, has the same sign as r²SCAN+rVV10."}, {"quantity": "desorption energy of what leaves", "definition": "The energy of the products apart less that of the path's end. It includes the surface's relaxation afterwards, and no barrier to it was searched for.", "eV": {"r²SCAN+rVV10": 0.26, "HSE06-D3(BJ)": 0.3, "rev-vdW-DF2": 0.19, "RPBE": -0.13}, "agreement": "The slab's 3 methods with dispersion agree on the sign, and span 0.11 eV, or 42% of r²SCAN+rVV10's value. RPBE, without dispersion, has the opposite sign to r²SCAN+rVV10.", "zero_point_term_to_add_eV": {"r²SCAN+rVV10": -0.02}}], "rate_constants": {"about": "log₁₀ of rates in s⁻¹ over one saddle at one site, by harmonic transition-state theory. Each takes its method's energies, and r²SCAN+rVV10's quantum vibrations of the atoms that the zero-point terms cover, with those under 50 cm⁻¹ raised to that. The spread is that of the methods with dispersion. It isn't the whole error, since tunnelling, other paths, anharmonic motion and the other atoms' entropy are left out. None is given where a barrier is too low for the theory, or from a molecule that the method binds by under 3kT. They haven't been checked against measurements, and aren't rates of growth or etching.", "tables": [{"of": "From the path's start over the saddle. The molecule can desorb instead, so this doesn't rank gases by how readily they react.", "rates": [{"celsius": 400, "log10_per_second": {"r²SCAN+rVV10": 2.9, "HSE06-D3(BJ)": 2.2, "rev-vdW-DF2": 3.5, "RPBE": null}, "spread_in_decades": 1.3}, {"celsius": 550, "log10_per_second": {"r²SCAN+rVV10": 4.6, "HSE06-D3(BJ)": 4.1, "rev-vdW-DF2": 5.1, "RPBE": null}, "spread_in_decades": 1.0}, {"celsius": 700, "log10_per_second": {"r²SCAN+rVV10": 5.8, "HSE06-D3(BJ)": 5.3, "rev-vdW-DF2": 6.2, "RPBE": null}, "spread_in_decades": 0.9}]}, {"of": "Backwards from the path's end over the saddle. The molecule can desorb instead, so this doesn't rank gases by how readily they react.", "rates": [{"celsius": 400, "log10_per_second": {"r²SCAN+rVV10": 1.3, "HSE06-D3(BJ)": 1.1, "rev-vdW-DF2": null, "RPBE": null}}, {"celsius": 550, "log10_per_second": {"r²SCAN+rVV10": 3.0, "HSE06-D3(BJ)": 2.8, "rev-vdW-DF2": null, "RPBE": null}}, {"celsius": 700, "log10_per_second": {"r²SCAN+rVV10": null, "HSE06-D3(BJ)": 4.0, "rev-vdW-DF2": null, "RPBE": null}}]}]}, "states": {"about": "All of these are r²SCAN+rVV10's, unless a key names another method. An atom's number is its place in the cell, and a bonded neighbour is any atom within about 1.3 times the sum of the covalent radii, which at a saddle can be a mere contact. Energies count from the surface before the step, with any arriving gas far away. An imaginary wavenumber is from DFT's curvature along a direction that the optimiser's model gave, so its size is a lower limit. Stiff vibrations are the harmonic ones above 1300 cm⁻¹, of the atoms around the reacting bonds alone. Bader's charges are left out where their basins were doubtful, and on a slab with covalent bonds between like atoms, where their signs can mislead. Löwdin's are on another scale, and are too positive by the electrons that their orbitals miss, as their mean shows. A slab's gap and edges are those of the whole thin slab at its k-points, surface states and underside included, so they aren't the material's own. Those points omit Γ, so they can overstate even the slab's gap, and serve only to compare states. Where a molecule has no bound empty level, its LUMO is a state of its box. The dipole is the whole cell's, and is positive where its positive end is on top.", "in_order": [{"state": "the surface before the step", "is": "a minimum", "lengths_Å": {"In14–C126": 2.17}, "stiff_vibrations_per_cm": [1443, 1447, 2183, 3035, 3129, 3137], "bonded_neighbours_Å": {"In14": "C126 2.17, As31 2.65, As27 2.70, As4 2.72", "C126": "H129 1.09, H128 1.09, H127 1.09, In14 2.17"}, "loewdin_charges_e": {"In14": 0.48, "C126": -0.75, "mean of all atoms": 0.03}, "gap_eV": {"r²SCAN+rVV10": 1.13, "HSE06-D3(BJ)": 1.5}, "band_edges_from_the_vacuum_eV": {"r²SCAN+rVV10": {"highest_filled": -5.13, "lowest_empty": -4.0}, "HSE06-D3(BJ)": {"highest_filled": -5.33, "lowest_empty": -3.83}}, "dipole_e_Å": -0.42}, {"state": "the arriving gas", "is": "a molecule of AsC₄H₁₁", "lengths_Å": {"As130–H144": 1.52}, "stiff_vibrations_per_cm": [2159, 2173], "bonded_neighbours_Å": {"As130": "H145 1.52, H144 1.52, C131 2.01", "H144": "As130 1.52"}, "loewdin_charges_e": {"As130": 0.2, "H144": 0.0, "mean of all atoms": 0.03}, "homo_lumo_gap_eV": {"r²SCAN+rVV10": 5.76, "HSE06-D3(BJ)": 5.99}}, {"state": "the path's start", "is": "a minimum", "energy_eV": -0.97, "lengths_Å": {"H144–C126": 3.64, "As130–H144": 1.51, "In14–C126": 2.17, "As130–In14": 5.05}, "stiff_vibrations_per_cm": [1446, 1448, 2170, 2179, 2220, 3031, 3121, 3131], "bonded_neighbours_Å": {"In14": "C126 2.17, As31 2.65, As27 2.69, As4 2.72", "C126": "H127 1.09, H128 1.09, H129 1.09, In14 2.17", "As130": "H144 1.51, H145 1.51, C131 2.00, In11 2.80", "H144": "As130 1.51"}, "loewdin_charges_e": {"In14": 0.46, "C126": -0.76, "As130": 0.39, "H144": 0.02, "mean of all atoms": 0.03}, "gap_eV": {"r²SCAN+rVV10": 1.14, "HSE06-D3(BJ)": 1.51}, "dipole_e_Å": 0.02, "other_bonds_since_the_reactants": "In11–As130 formed"}, {"state": "the saddle", "is": "a saddle", "energy_eV": 0.34, "lengths_Å": {"H144–C126": 1.46, "As130–H144": 1.84, "In14–C126": 2.38, "As130–In14": 3.86}, "angles_deg": {"As130–H144–C126": 159, "In14–C126–H144": 74}, "imaginary_wavenumber_per_cm": 1196, "stiff_vibrations_per_cm": [1331, 1436, 1475, 2132, 2182, 2908, 3051, 3124], "bonded_neighbours_Å": {"In14": "C126 2.38, As27 2.62, As31 2.64, As4 2.70", "C126": "H128 1.09, H129 1.09, H127 1.11, In14 2.38", "As130": "H145 1.52, H144 1.84, C131 2.00, In11 2.67", "H144": "As130 1.84"}, "loewdin_charges_e": {"In14": 0.45, "C126": -0.75, "As130": 0.18, "H144": 0.15, "mean of all atoms": 0.03}, "gap_eV": {"r²SCAN+rVV10": 1.14, "HSE06-D3(BJ)": 1.51}, "dipole_e_Å": -0.06, "other_bonds_since_the_reactants": "In11–As130 formed"}, {"state": "the path's end", "is": "a minimum", "energy_eV": -1.02, "lengths_Å": {"H144–C126": 1.09, "As130–H144": 3.56, "In14–C126": 3.16, "As130–In14": 5.16}, "bonded_neighbours_Å": {"In14": "As31 2.58, As27 2.58, As4 2.67", "C126": "H128 1.09, H129 1.09, H127 1.09, H144 1.09", "As130": "H145 1.52, C131 2.02, In11 2.63", "H144": "C126 1.09"}, "loewdin_charges_e": {"In14": 0.4, "C126": -0.64, "As130": 0.04, "H144": 0.2, "mean of all atoms": 0.03}, "gap_eV": {"r²SCAN+rVV10": 1.12, "HSE06-D3(BJ)": 1.48}, "dipole_e_Å": -0.38, "other_bonds_since_the_reactants": "In11–As130 formed"}, {"state": "the surface after the step", "is": "a minimum", "lengths_Å": {"As130–In14": 5.19}, "stiff_vibrations_per_cm": [2153, 2192], "bonded_neighbours_Å": {"In14": "As31 2.58, As27 2.58, As4 2.67", "As130": "H145 1.52, C131 2.02, In11 2.63"}, "loewdin_charges_e": {"In14": 0.39, "As130": 0.05, "mean of all atoms": 0.03}, "gap_eV": {"r²SCAN+rVV10": 1.1, "HSE06-D3(BJ)": 1.47}, "band_edges_from_the_vacuum_eV": {"r²SCAN+rVV10": {"highest_filled": -5.12, "lowest_empty": -4.02}, "HSE06-D3(BJ)": {"highest_filled": -5.32, "lowest_empty": -3.86}}, "dipole_e_Å": -0.44, "other_bonds_since_the_reactants": "In11–As130 formed"}, {"state": "the leaving gas", "is": "a molecule of CH₄", "lengths_Å": {"H144–C126": 1.09}, "bonded_neighbours_Å": {"C126": "H128 1.09, H144 1.09, H129 1.09, H127 1.09", "H144": "C126 1.09"}, "loewdin_charges_e": {"C126": -0.65, "H144": 0.21, "mean of all atoms": 0.04}, "homo_lumo_gap_eV": {"r²SCAN+rVV10": 9.74, "HSE06-D3(BJ)": 10.18}}]}, "structures": {"about": "Positions in Å of the reacting groups and the atoms that hold them, with the vacuum along +z. The slab is periodic in its plane, so two bonded atoms may be printed a cell apart. The minima and saddles are r²SCAN+rVV10's.", "the path's start": "As4 8.69 7.45 15.76; In11 10.44 1.98 14.47; In14 11.01 6.59 14.61; As27 10.85 4.29 13.23; As31 10.95 8.55 12.83; C126 12.72 6.54 15.94; H127 13.14 7.54 16.06; H128 12.42 6.15 16.92; H129 13.48 5.88 15.51; As130 12.66 2.09 16.17; C131 13.24 0.54 17.29; C132 14.63 0.83 17.85; H133 14.93 -0.01 18.49; H134 15.37 0.92 17.05; H135 14.64 1.73 18.45; C136 12.21 0.39 18.41; H137 12.46 -0.49 19.01; H138 12.19 1.26 19.07; H139 11.20 0.24 18.01; C140 13.25 -0.69 16.40; H141 13.58 -1.56 16.98; H142 12.25 -0.91 16.03; H143 13.92 -0.57 15.55; H144 12.48 3.14 17.24; H145 13.96 2.61 15.60", "the saddle": "As4 8.66 7.43 15.76; In11 10.50 1.98 14.68; In14 10.80 6.47 14.43; As27 10.81 4.20 13.12; As31 10.97 8.56 12.83; C126 12.61 6.56 15.97; H127 12.51 7.63 15.70; H128 12.52 6.55 17.06; H129 13.63 6.29 15.67; As130 12.30 3.34 16.11; C131 12.96 2.59 17.84; C132 14.27 3.29 18.20; H133 14.64 2.90 19.15; H134 15.04 3.11 17.44; H135 14.13 4.37 18.31; C136 11.89 2.85 18.89; H137 12.21 2.44 19.86; H138 11.72 3.92 19.04; H139 10.94 2.39 18.63; C140 13.18 1.09 17.65; H141 13.57 0.66 18.58; H142 12.24 0.58 17.41; H143 13.90 0.89 16.86; H144 12.20 5.16 15.93; H145 13.55 3.15 15.27", "the path's end": "As4 8.63 7.47 15.74; In11 10.68 1.89 14.91; In14 10.53 6.54 14.10; As27 10.86 4.13 13.24; As31 10.96 8.68 12.73; C126 13.29 6.60 15.62; H127 12.96 7.59 15.32; H128 14.13 6.71 16.31; H129 13.62 6.02 14.76; As130 12.71 2.51 16.47; C131 13.05 0.76 17.43; C132 14.52 0.80 17.85; H133 14.75 -0.09 18.46; H134 15.18 0.80 16.99; H135 14.74 1.68 18.46; C136 12.14 0.73 18.65; H137 12.32 -0.18 19.23; H138 12.31 1.59 19.30; H139 11.08 0.73 18.36; C140 12.80 -0.47 16.56; H141 13.09 -1.38 17.10; H142 11.74 -0.55 16.32; H143 13.37 -0.42 15.62; H144 12.50 6.05 16.14; H145 13.71 2.24 15.35"}, "run_times": ["relaxations with the learned potential PET-MAD and D3(BJ) (129 atoms): 36 s on 8 vCPUs (AMD EPYC).", "search for the step's paths with the learned potential PET-MAD and D3(BJ), 2 runs (145 atoms): 1,777 to 2,703 s each on 16 vCPUs (AMD EPYC, Intel Xeon).", "r²SCAN+rVV10 relaxation in our DFT code, with the learned potential PET-MAD choosing the steps, 10 runs (129 to 145 atoms): 150 to 1,216 s each on 16 vCPUs (AMD EPYC, Intel Xeon).", "r²SCAN+rVV10 single point in our DFT code, with a search for lower electronic states, 13 runs (129 to 145 atoms): 314 to 985 s each on 16 vCPUs (AMD EPYC, Intel Xeon).", "r²SCAN+rVV10 relaxation of a molecule in our DFT code, with the learned potential PET-MAD choosing the steps, 2 runs (5 to 16 atoms): 36 to 49 s each on 8 vCPUs (AMD EPYC, Intel Xeon).", "r²SCAN+rVV10 single point of a molecule in our DFT code, with a search for lower electronic states, 2 runs (5 to 16 atoms): 24 to 53 s each on 8 vCPUs (AMD EPYC, Intel Xeon).", "r²SCAN+rVV10 search for saddles and their ends in our DFT code, with the learned potential PET-MAD choosing the steps (145 atoms): 2,753 s on 16 vCPUs (AMD EPYC).", "search for the lowest product with the learned potential PET-MAD and D3(BJ), 2 runs (145 atoms): 428 to 542 s each on 16 vCPUs (AMD EPYC).", "rev-vdW-DF2 single point in our DFT code, with a search for lower electronic states, 3 runs (129 to 140 atoms): 325 to 676 s each on 16 vCPUs (Intel Xeon).", "RPBE single point in our DFT code, with a search for lower electronic states, 3 runs (129 to 140 atoms): 190 to 627 s each on 16 vCPUs (AMD EPYC, Intel Xeon).", "HSE06-D3(BJ) single point in our DFT code, with a search for lower electronic states, 3 runs (129 to 140 atoms): 44 to 51 s each on one H100.", "rev-vdW-DF2 single point of a molecule in our DFT code, with a search for lower electronic states, 2 runs (5 to 16 atoms): 18 to 35 s each on 8 vCPUs (AMD EPYC, Intel Xeon).", "RPBE single point of a molecule in our DFT code, with a search for lower electronic states, 2 runs (5 to 16 atoms): 15 to 20 s each on 8 vCPUs (AMD EPYC, Intel Xeon).", "HSE06-D3(BJ) single point of a molecule in our DFT code, with a search for lower electronic states, 2 runs (5 to 16 atoms): 27 to 38 s each on 8 vCPUs (AMD EPYC, Intel Xeon).", "rev-vdW-DF2 single points on 4 structures in our DFT code, with a search for lower electronic states (145 atoms): 776 s on 16 vCPUs (AMD EPYC).", "RPBE single points on 4 structures in our DFT code, with a search for lower electronic states (145 atoms): 919 s on 16 vCPUs (Intel Xeon).", "HSE06-D3(BJ) single points on 4 structures in our DFT code, with a search for lower electronic states (145 atoms): 187 s on one H100.", "r²SCAN+rVV10 force constants by finite differences in our DFT code, 5 runs (129 to 145 atoms): 2,298 to 6,972 s each on 16 vCPUs (AMD EPYC, Intel Xeon).", "r²SCAN+rVV10 force constants by finite differences in our DFT code, 2 runs (5 to 16 atoms): 74 to 167 s each on 8 vCPUs (AMD EPYC, Intel Xeon)."]}